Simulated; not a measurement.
{"formula": "ZnSn2O5", "space_group": "Cmcm", "property": "Seebeck coefficient against doping and temperature", "of": {"carriers": "electrons"}, "method": {"name": "Boltzmann equation at a constant relaxation time, on r²SCAN's bands with spin–orbit coupling", "program": "The DFT code and BoltzTraP2 26.3.1", "known_error": "In our only tests with gaps over 1 eV in r²SCAN, on three oxides and TiCoSb, whose gaps reach 2.2 eV, it fell short of all 14 measured coefficients, typically by a third. Our checks add no k-points between the lines that a note describes, so a value can occasionally be off by several times what they show, above all where many bands cross near an edge, as in a supercell."}, "notes": ["Each mass is that of one parabolic band with as many electrons and the same conductivity or Seebeck coefficient.", "The values without an axis are for grains of all orientations side by side.", "While one sign of carrier conducts, the coefficient depends on how the relaxation time changes with energy, and not on its length. The second set of values has scattering in proportion to the density of states, which in doped crystals missed measurements by more, nearly always falling short, and sometimes had the wrong sign.", "The highest power factor is sought among the dopings of 10¹⁷ to 10²¹ per cm³ that give the coefficient the carriers' own sign, and leave the Fermi level within 0.5 eV of the gap.", "Doping only moves the Fermi level in the static crystal's bands, which is crude at 10²¹ per cm³. Phonon drag and polarons are left out, and whether the crystal can be so doped or so heated isn't calculated.", "The remaining notes are on the crystal's structure and ground state.", "The gap of an oxide of Zn, Cd, In or tetravalent Sn in r²SCAN is often half the real one."], "values": {"net_doping_per_cm3": [1e+18, 1e+19, 1e+20, 1e+21], "seebeck_coefficient_microvolt_per_K": {"300 K": [-316, -138, -37, null], "600 K": [-406, -216, -72, null], "900 K": [-460, -266, -103, null]}, "seebeck_coefficient_with_scattering_by_density_of_states_microvolt_per_K": {"300 K": [-271, null, -19, null], "600 K": [-357, -170, -41, null], "900 K": [-408, -216, -63, null]}, "seebeck_coefficient_by_axis_microvolt_per_K": {"a": {"300 K": [null, -138, -37, null], "600 K": [-406, -216, -72, null], "900 K": [-461, -267, -104, null]}, "b": {"300 K": [-316, -138, -37, null], "600 K": [-406, -215, -71, null], "900 K": [-460, -266, -103, null]}, "c": {"300 K": [-316, null, -36, null], "600 K": [-406, -216, -72, null], "900 K": [-460, -266, -103, null]}}, "conductivity_over_relaxation_time_1e18_per_ohm_m_s": {"300 K": [0.11, 1.1, 9.6, null], "600 K": [0.11, 1.0, 9.4, null], "900 K": [0.1, 1.0, 9.3, null]}, "conductivity_over_relaxation_time_by_axis_1e18_per_ohm_m_s": {"a": {"300 K": [null, 1.1, 9.4, null], "600 K": [0.1, 1.0, 9.3, null], "900 K": [0.1, 0.99, 9.2, null]}, "b": {"300 K": [0.11, 1.0, 9.2, null], "600 K": [0.1, 1.0, 9.1, null], "900 K": [0.098, 0.97, 8.9, null]}, "c": {"300 K": [0.12, null, 10, null], "600 K": [0.11, 1.1, 9.9, null], "900 K": [0.11, 1.1, 9.7, null]}}, "undoped_seebeck_coefficient_microvolt_per_K": {"900 K": -585}, "undoped_seebeck_coefficient_with_scattering_by_density_of_states_microvolt_per_K": {"900 K": -873}, "undoped_seebeck_coefficient_by_axis_microvolt_per_K": {"a": {"900 K": -923}, "b": {"900 K": -884}, "c": {"900 K": -190}}, "undoped_conductivity_over_relaxation_time_1e18_per_ohm_m_s": {"900 K": 0.0005}, "undoped_conductivity_over_relaxation_time_by_axis_1e18_per_ohm_m_s": {"a": {"900 K": 0.00042}, "b": {"900 K": 0.00042}, "c": {"900 K": 0.00067}}, "undoped_carriers_of_each_sign_per_cm3": {"900 K": 4200000000000000.0}, "fermi_level_above_the_conduction_band_bottom_eV": {"300 K": [-0.03, 0.06, 0.29, null], "600 K": [-0.11, 0.02, 0.28, null], "900 K": [-0.22, -0.03, 0.27, null]}, "conductivity_mass_in_electron_masses": {"300 K": [0.26, 0.26, 0.29, null], "600 K": [0.27, 0.27, 0.3, null], "900 K": [0.28, 0.28, 0.3, null]}, "seebeck_mass_in_electron_masses": {"300 K": [0.25, 0.25, 0.26, null], "600 K": [0.25, 0.25, 0.27, null], "900 K": [0.26, 0.26, 0.27, null]}, "highest_power_factor_over_relaxation_time_1e10_W_per_m_K2_s": {"300 K": 2.1, "600 K": 5.7, "900 K": 10}, "doping_at_that_power_factor_per_cm3": {"300 K": 1e+19, "600 K": 3e+19, "900 K": 6e+19}, "seebeck_coefficient_at_that_power_factor_microvolt_per_K": {"300 K": -130, "600 K": -135, "900 K": -135}, "gap_of_these_bands_eV": 1.63}, "structure": {"cell": {"a": 3.937, "b": 10.326, "c": 10.28}, "sites": [["Zn", "4c", 0, 0.1823, 0.25], ["Sn", "8f", 0, 0.1368, 0.567], ["O", "4c", 0, 0.7752, 0.25], ["O", "8f", 0, 0.0513, 0.1135], ["O", "8f", 0, 0.3076, 0.06]], "relaxed_in": "r²SCAN", "starting_structure": "a calculated one from the Alexandria database"}, "ground_state": {"method": "r²SCAN", "program": "dft", "energy_above_hull_meV_per_atom": 85, "magnetic_order": "none"}, "notes_on_the_results": {"notes": ["The bands have a gap of 1.63 eV, against a gap of 1.63 eV without spin–orbit coupling.", "Within 0.3 eV of their bottom, the conduction bands have minima at Γ (one valley).", "The sums count the calculated bands' states within 1.2 eV of the band edges, with BoltzTraP2's limit on the Fermi function's argument (fd._FD_XMAX) set to 60. For the second set, our script finds the mean squared velocity at each energy in bins of 0.005 meV, on up to eight randomly shifted k-meshes.", "BoltzTraP2 interpolated the bands from 1,145 k-points that symmetry leaves distinct, and misses further points near the edges by about 1 meV. The crystal's lattice planes lie up to 10.3 Å apart, so each k-point near a band edge was put on a line of 12 across the zone, at right angles to those planes. As a check, the sums were repeated with lines of half as many, and with a Fourier series that is smoother from one line to the next, each time with other random shifts. That changes the given tables of Seebeck coefficients and conductivities by 5% or less, with a coefficient's size taken as at least 86 μV/K and at most 500. Any that it changes by over 5%, or doesn't give, is null, as is an axis's coefficient wherever its conductivity is. So is any mass or power factor that rests on one, or itself changes by over 10%, or whose best doping isn't settled.", "The undoped values hang on the gap, and the coefficient above all on the assumption that electrons and holes have the same relaxation time. At 900 K they hold only for a perfect crystal, since a real one's defects can outnumber so few carriers. At 300 and 600 K so few carriers cross the gap that they aren't given.", "A Seebeck coefficient is also null where the Fermi level would lie over 0.5 eV beyond the gap, which wasn't calculated."]}, "run_times": {"this_property": ["r²SCAN+SOC single point with band energies, 3 runs (16 atoms, 48 k-points): from 17 s (bands at 40 k-points) to 53 s (bands at 251 k-points) on 16 vCPUs (AMD EPYC), summing to 1.9 min.", "r²SCAN+SOC single point with band energies, 3 runs (16 atoms, 48 k-points): from 50 s (bands at 229 k-points) to 2.0 min (bands at 228 k-points) on 16 vCPUs (Intel Xeon), summing to 4.2 min.", "BoltzTraP2, band interpolation and Boltzmann transport, 3 runs (16 atoms, 10 bands): from 14 s (1,145 irreducible k-points) to 26 s (1,018 irreducible k-points) on 4 vCPUs (AMD EPYC), summing to 66 s.", "BoltzTraP2, band interpolation and search for valleys (16 atoms, 10 bands, 466 irreducible k-points): 3 s on 4 vCPUs (AMD EPYC).", "Together these used 1.7 vCPU-hours."]}}